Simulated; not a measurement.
{"formula": "Mg5Pt4Cu", "space_group": "P4/mmm", "property": "orbital make-up of the electronic states", "method": {"name": "r²SCAN, with Löwdin's projections of the states", "program": "our DFT code", "known_error": "In our tests on 61 crystals, our DFT code and VASP agreed within 0.05 eV on a centre and 1 point on a share nine times in ten, but another choice of orbitals often changes a share by 10 to 60% of itself, and typically moves a centre by 0.1 eV, or by 0.3 for an early metal's d and 0.7 for a metal's p."}, "notes": ["Our DFT code projects the states on free atoms' orbitals, made orthogonal by Löwdin's method, and our own script averages over energy, so counts and shares are approximate.", "A shell's centre is the mean energy of the middle 80% of its filled states, over all its element's atoms, and its marks are the means around their 10% and 90% points. Its count includes its share of the bonds, so a formally empty shell has one too.", "Energies are from the Fermi level, and states are counted down to −12 eV. A shell may have gaps between its marks, so its centre is a mean and needn't be a level. Weight in a distant band can pull a mark far out, and the centre too.", "Densities of states are of both spins, and are converged to about 5%, except beside narrow peaks and in dips. Those at the Fermi level are averaged over about 0.1 eV, so beside a steep edge they take in its tail.", "These states are calculated without spin–orbit coupling, which would split Pt 5d."], "caution": "Some of these results are doubtful; see the notes after them.", "structure": {"cell": {"a": 3.002, "c": 17.064}, "sites": [["Mg", "1a", 0, 0, 0], ["Mg", "2g", 0, 0, 0.2017], ["Mg", "2g", 0, 0, 0.4014], ["Pt", "2h", 0.5, 0.5, 0.1012], ["Pt", "2h", 0.5, 0.5, 0.3032], ["Cu", "1d", 0.5, 0.5, 0.5]], "relaxed_in": "r²SCAN", "starting_structure": "a calculated one from the Alexandria database"}, "values": {"filled_shells": {"Pt 5d": {"electrons_per_atom": 9.4, "centre_eV": -3.38, "lower_mark_eV": -5.0, "upper_mark_eV": -1.9}, "Cu 3d": {"electrons_per_atom": 9.9, "centre_eV": -3.14, "lower_mark_eV": -3.8, "upper_mark_eV": -2.5}}, "states_at_the_fermi_level_per_eV_per_atom": 0.23, "mean_states_per_eV_per_atom_in_ranges_from_the_fermi_level": {"−1.5 to 0 eV": 0.28, "−0.3 to 0 eV": 0.23, "0 to 0.3 eV": 0.22, "0 to 1.5 eV": 0.28}, "shares_at_the_fermi_level_percent": {"Pt 5d": 22, "Cu 3d": 2, "the rest": 76}, "states_at_the_fermi_level_per_eV_per_atom_of_its_element": {"Pt 5d": 0.12, "Cu 3d": 0.055}}, "ground_state": {"method": "r²SCAN", "program": "our DFT code", "energy_above_hull_meV_per_atom": 36, "magnetic_order": "none"}, "notes_on_the_results": {"notes": ["Within 1.5 eV of the Fermi level the density of states, per eV and atom and averaged over about 0.1 eV, is highest (0.44) at the lower end of that range. Within 1.5 eV of the Fermi level it is lowest (0.22) at +0.10 eV.", "The rest of the states lies in shells that aren't named, such as most elements' outer s, or in no orbital, as between the atoms. At the Fermi level it is so large that the named shells are a poor description. Most metals' empty p shells aren't projected on, so their neighbours' counts and shares take in part of that weight."]}, "run_times": {"this_property": ["Our DFT code, r²SCAN single point with density of states (10 atoms, 432 k-points, 1,936-point k-mesh for the density of states): 19 s on 16 vCPUs (AMD EPYC)."]}}